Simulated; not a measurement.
{"formula": "NaMo6Cl13", "space_group": "P-1", "property": "relaxed structure and formation energy", "method": {"name": "r²SCAN+U+rVV10 (U = 2.7 eV on Mo)", "program": "dft", "known_error": "On oxides and halides with a U in our tests, it missed measured formation enthalpies by 0.03 eV per atom and volumes by 2% on average. Its competing phases and elements may have used any of our builds. Put on one zero, their energies agreed within 0.13 meV per atom in nine of ten, but about one magnetic run in fifty ended in another state."}, "notes": ["A learned potential took the relaxation's first steps, and DFT finished it. No distortion of lower symmetry was looked for, except any that an order of spins or orbitals brings, so the crystal may be unstable against one.", "The hull is built from a list of measured and predicted phases of these elements, in the same method. Most of those were relaxed by a learned potential and then loosely by DFT, which in a few left the potential's cell as it was.", "The energies of the metals with a U, and of O₂, F₂ and Cl₂, each have a shift that is fitted to measured formation enthalpies.", "A label such as Mo1 counts that element's sites, in the structure's order.", "The formation energy is relative to bcc Na, Mo's fitted energy and Cl₂'s fitted energy.", "Our list of phases has no other structure of this formula, so none was compared.", "In our tests on five chlorides and bromides, the gap in r²SCAN with a U was up to 1.5 eV too narrow."], "caution": "Some of these results are doubtful; see the notes after them.", "values": {"formation_energy_eV_per_atom": -0.969, "energy_above_hull_meV_per_atom": 287, "band_gap_eV": 3.08, "gap_is_direct": true, "least_direct_gap_eV": 3.08, "density_g_per_cm3": 3.7, "volume_Å3_per_atom": 23.79, "magnetic_order": "none", "dimensions_of_bonding": 3, "is_polar": false, "nearest_neighbours_Å": {"Mo–Cl": 2.41, "Na–Cl": 2.66}, "neighbours": {"Na": "6 Cl at 2.66 to 3.17 Å [NaCl₆ octahedron, uneven bonds, angles 72 to 118°]", "Mo1, Mo2, Mo3 and Mo4": "5 Cl at 2.41 to 2.51 Å and 4 Mo at 2.59 to 2.61 Å", "Mo5 and Mo6": "5 Cl at 2.47 to 2.57 Å and 4 Mo at 2.59 to 2.61 Å", "Cl1, Cl2, Cl5 and Cl7": "1 Mo at 2.41 to 2.43 Å and 1 Na at 2.66 to 2.72 Å", "Cl3, Cl6, Cl8, Cl11, Cl12 and Cl13": "3 Mo at 2.46 to 2.51 Å", "Cl4": "3 Mo (1 at 2.49 and 2 at 2.50 Å) and 1 Na at 3.17 Å", "Cl9": "3 Mo (1 at 2.45, 1 at 2.47 and 1 at 2.48 Å)", "Cl10": "2 Mo at 2.56 and 2.57 Å (126° apart) and 1 Na at 2.99 Å"}, "lowest_mixture_of_other_formulas": [{"formula": "MoCl3", "space_group": "C2/m", "share_of_atoms": 0.733, "formation_energy_eV_per_atom": -1.308, "structure_is_from": "the Materials Project"}, {"formula": "Na3MoCl6", "space_group": "P-31c", "share_of_atoms": 0.167, "formation_energy_eV_per_atom": -1.78, "structure_is_from": "the Materials Project"}, {"formula": "Mo", "share_of_atoms": 0.1}], "energy_above_that_mixture_meV_per_atom": 287}, "structure": {"cell": {"a": 8.853, "b": 8.976, "c": 13.871, "alpha": 96.46, "beta": 101.19, "gamma": 115.51}, "sites": [["Na", "2i", -0.007, 0.2386, 0.2761], ["Mo", "2i", 0.2935, 0.9913, 0.4361], ["Mo", "2i", 0.3081, 0.3789, 0.043], ["Mo", "2i", 0.3642, 0.5443, 0.9008], ["Mo", "2i", 0.3961, 0.7677, 0.4745], ["Mo", "2i", 0.4429, 0.0072, 0.6202], ["Mo", "2i", 0.4543, 0.3065, 0.913], ["Cl", "2i", 0.024, -0.0128, 0.3573], ["Cl", "2i", 0.0517, 0.2119, 0.0955], ["Cl", "2i", 0.1428, 0.2416, 0.8664], ["Cl", "2i", 0.1465, 0.7722, 0.5296], ["Cl", "2i", 0.1817, 0.5816, 0.7611], ["Cl", "2i", 0.2311, 0.616, 0.0306], ["Cl", "2i", 0.2614, 0.4626, 0.4348], ["Cl", "2i", 0.2561, 0.7631, 0.2978], ["Cl", "2i", 0.3444, 0.2158, 0.5759], ["Cl", "2i", 0.3765, 0.0316, 0.7916], ["Cl", "2i", 0.4036, 0.1542, 0.0525], ["Cl", "2i", 0.4576, 0.2072, 0.3465], ["Cl", "2i", 0.484, 0.5244, 0.218]], "relaxed_in": "r²SCAN+U+rVV10 (U = 2.7 eV on Mo)", "before_relaxation": {"source": "a calculated one from the Materials Project", "space_group": "P-1", "cell": {"a": 9.02, "b": 9.14, "c": 14.089, "alpha": 97.03, "beta": 101.65, "gamma": 114.4}, "sites": [["Na", "2i", 0.003, 0.2462, 0.2731], ["Mo", "2i", 0.2996, 0.9978, 0.4365], ["Mo", "2i", 0.3141, 0.3814, 0.0416], ["Mo", "2i", 0.3655, 0.5463, 0.9037], ["Mo", "2i", 0.3943, 0.7731, 0.4752], ["Mo", "2i", 0.4464, 0.0135, 0.619], ["Mo", "2i", 0.4564, 0.312, 0.9114], ["Cl", "2i", 0.0366, 0.0006, 0.3561], ["Cl", "2i", 0.0674, 0.2216, 0.0952], ["Cl", "2i", 0.1538, 0.2521, 0.8658], ["Cl", "2i", 0.1572, 0.7918, 0.5297], ["Cl", "2i", 0.1861, 0.5925, 0.7692], ["Cl", "2i", 0.2369, 0.6132, 0.0325], ["Cl", "2i", 0.2543, 0.4733, 0.4365], ["Cl", "2i", 0.2587, 0.7693, 0.3016], ["Cl", "2i", 0.3551, 0.2219, 0.5744], ["Cl", "2i", 0.3822, 0.0432, 0.7883], ["Cl", "2i", 0.4105, 0.1622, 0.0465], ["Cl", "2i", 0.462, 0.2013, 0.3487], ["Cl", "2i", 0.4886, 0.5205, 0.2147]]}}, "notes_on_the_results": {"notes": ["Through its 6 Cl, Na shares an edge with 1 Mo, and corners with 7 Mo. Through its 5 Cl, each Mo shares edges with 0 to 1 Na and 4 Mo, and corners with 0 to 2 Na and 0 to 1 Mo (Mo–Cl–Mo 126°).", "The relaxed crystal is itself among the listed phases, one from the Materials Project, and the Materials Project or the COD lists a sample in its space group.", "The lowest calculated mixture of competing phases rests on the fitted energy of Mo, with which that metal's compounds are usually off by 0.1 eV for each of its atoms, and seldom by over 0.3. Alloys and other metal-rich compounds of Mo are left out in r²SCAN+U+rVV10, and one of them might lower the mixture.", "No moments survive from a start with parallel spins.", "Occupations of the d shells' natural orbitals, out of 1 for each spin, with U = 2.7 eV on Mo: Mo1, 0.69, 0.60, 0.58, 0.37, 0.26 in both spins; Mo2, 0.68, 0.60, 0.58, 0.37, 0.26 in both spins; Mo3, 0.69, 0.60, 0.58, 0.37, 0.26 in both spins; Mo4, 0.69, 0.60, 0.58, 0.37, 0.26 in both spins. Other sites are left out.", "The band gap is direct, at a point near k = (0.27, 0.4, −0.33). The conduction bands are as low at Γ, to within 0.01 eV. Here k is in the reciprocal axes of the conventional cell.", "A U works against bonds between atoms of Mo or W, and favours moments in their place. In our tests on real crystals that kept such bonds, the U raised the energies above the hull of four oxides of the type A₂Mo₃O₈ by 90 to 125 meV per atom, but those of two other oxides by under 40. There are such bonds in this crystal, whose energy above the hull may therefore be much too high, unless the competing phases have them too."]}, "run_times": {"relaxation_and_ground_state": ["The learned potential PET-MAD, first guess at the structure, which DFT may not use (40 atoms): 16 s on 4 vCPUs (AMD EPYC).", "r²SCAN+U+rVV10 single point, 2 runs (40 atoms): 35 s (48 k-points) and 50 s (18 k-points, spin-polarised) on 16 vCPUs (AMD EPYC).", "r²SCAN+U+rVV10 relaxation (40 atoms, 18 k-points, 6 steps): 33 s on 16 vCPUs (AMD EPYC).", "r²SCAN+U+rVV10 single point with band energies, 2 runs (40 atoms, 48 k-points): 39 s (bands at 23 k-points) and 81 s (bands at 95 k-points) on 16 vCPUs (AMD EPYC).", "Together these used 65 vCPU-minutes."]}}